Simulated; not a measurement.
{"formula": "Tl2Mn2VSe4", "space_group": "C2/m", "property": "relaxed structure and formation energy", "method": {"name": "r²SCAN", "program": "our DFT code", "known_error": "On compounds other than oxides and halides in our tests, it missed measured formation enthalpies by 0.06 eV per atom and volumes by 1.6% on average. Its competing phases and elements may have used any of our builds. Put on one zero, their energies agreed within 0.13 meV per atom in nine of ten, but about one magnetic run in fifty ended in another state."}, "notes": ["A learned potential took the relaxation's first steps, and DFT finished it. No distortion of lower symmetry was looked for, except any that an order of spins or orbitals brings, so the crystal may be unstable against one.", "The values with spin–orbit coupling rest on a further run, with no atom moved and the spins started along c. All the others leave it out. In our tests on six compounds, our DFT code and VASP differed by 0.01 eV per atom on average in the coupling's effect on the formation energy.", "The hull is built from a list of measured and predicted phases of these elements, in the same method. Most of those were relaxed by a learned potential and then loosely by DFT, which in a few left the potential's cell as it was.", "In our tests the cohesive energies of 22 transition metals missed by 0.4 eV per atom on average, and a compound carries its elements' errors in proportion.", "Without spin–orbit coupling, which lowers free atoms of Tl, Pb, Bi and Po, the cohesive energy is too high.", "A label such as Se1 counts that element's sites, in the structure's order.", "Our list of phases has no other structure of this formula, so none was compared.", "Its gap is called direct or indirect in the zone of the magnetic cell, which is twice as large as the crystal's primitive cell and folds its bands.", "With spin–orbit coupling a gap in r²SCAN is usually too narrow, so it needn't be nearer the real one than the gap without.", "r²SCAN can choose the wrong magnetic order, or give one to a crystal that really has none."], "caution": "Some of these results are doubtful; see the notes after them.", "values": {"formation_energy_eV_per_atom": -0.802, "energy_above_hull_meV_per_atom": 16, "cohesive_energy_eV_per_atom": 3.62, "band_gap_eV": 1.11, "gap_is_direct": false, "least_direct_gap_eV": 1.18, "density_g_per_cm3": 6.7, "volume_Å3_per_atom": 24.39, "magnetic_order": "antiferromagnetic", "kind_of_order_is_decided_in_this_method": true, "net_moment_μB_per_formula_unit": 0.0, "formation_energy_with_spin_orbit_eV_per_atom": -0.768, "band_gap_with_spin_orbit_eV": 0.94, "dimensions_of_bonding": 3, "is_polar": false, "nearest_neighbours_Å": {"Mn–Se": 2.43, "V–Se": 2.71, "Tl–Se": 3.33}, "neighbours": {"Tl": "7 Se at 3.33 to 3.52 Å and 1 Tl at 3.53 Å", "Mn": "4 Se (1 at 2.43, 2 at 2.52 and 1 at 2.54 Å) and 2 Mn at 3.00 Å [MnSe₄ tetrahedron, angles 106 to 117°]", "V": "6 Se (4 at 2.71 and 2 at 2.78 Å) [VSe₆ octahedron, angles 85 to 95°]", "Se1": "3 Mn (2 at 2.52 and 1 at 2.54 Å), 1 V at 2.78 Å and 3 Tl (1 at 3.34 and 2 at 3.52 Å)", "Se2": "1 Mn at 2.43 Å, 2 V at 2.71 Å and 4 Tl (2 at 3.33 and 2 at 3.45 Å)"}, "shortest_distances_of_other_pairs_Å": {"Mn–V": 3.28, "Tl–Mn": 3.77}, "lowest_mixture_of_other_formulas": [{"formula": "Tl2Mn3Se4", "space_group": "P2/c", "share_of_atoms": 0.667, "formation_energy_eV_per_atom": -0.798, "structure_is_by_analogy": true}, {"formula": "VSe", "space_group": "P6_3/mmc", "share_of_atoms": 0.222, "formation_energy_eV_per_atom": -1.059, "structure_is_from": "the Materials Project"}, {"formula": "Tl2Se", "space_group": "P3", "share_of_atoms": 0.111, "formation_energy_eV_per_atom": -0.45, "structure_is_by_analogy": true}], "energy_above_that_mixture_meV_per_atom": 16}, "structure": {"cell": {"a": 14.696, "b": 4.008, "c": 7.805, "beta": 107.26}, "sites": [["Tl", "4i", 0.1251, 0, 0.5447], ["Mn", "4i", 0.3289, 0, 0.0295], ["V", "2a", 0, 0, 0], ["Se", "4i", 0.1949, 0, 0.174], ["Se", "4i", 0.4914, 0, 0.2284]], "relaxed_in": "r²SCAN", "before_relaxation": {"source": "a calculated one from the Alexandria database", "space_group": "C2/m", "cell": {"a": 14.358, "b": 4.007, "c": 7.812, "beta": 106.44}, "sites": [["Tl", "4i", 0.1311, 0, 0.5687], ["Mn", "4i", 0.3353, 0, 0.0276], ["V", "2a", 0, 0, 0], ["Se", "4i", 0.1908, 0, 0.1761], ["Se", "4i", 0.4971, 0, 0.2277]]}}, "notes_on_the_results": {"notes": ["Through its 7 Se, Tl shares faces with 3 Tl and 1 V, edges with 4 Tl, 3 Mn and 1 V, and corners with 7 Mn and 6 V. Through its 4 Se, Mn shares edges with 3 Tl, 2 Mn and 2 V, and corners with 7 Tl, 2 Mn (Mn–Se–Mn 106°) and 1 V. Through its 6 Se, V shares faces with 2 Tl, edges with 2 Tl, 4 Mn and 2 V, and corners with 12 Tl and 2 Mn.", "The formation energy is relative to hcp Tl, antiferromagnetic δ-Mn (lower in r²SCAN than its usual form), bcc V and trigonal Se.", "Its band edges weren't searched for again with spin–orbit coupling, so its gap with that may be too wide.", "Without a U, the gap in r²SCAN of a compound with moments on an open d shell can be several times too narrow."]}, "run_times": {"relaxation_and_ground_state": ["The learned potential PET-OMat, first guess at the structure, which DFT may not use (9 atoms): 9 s on 4 vCPUs (Intel Xeon).", "Our DFT code, r²SCAN single point, 8 runs (9 atoms, spin-polarised): from 8 s (80 k-points, light settings) to 50 s (60 k-points) on 4 vCPUs, summing to 2.9 min.", "Our DFT code, r²SCAN single point, 23 runs (spin-polarised): from 6 s (18 atoms, 49 k-points, light settings) to 27 s (18 atoms, 120 k-points, light settings) on 16 vCPUs, summing to 5.1 min.", "Our DFT code, r²SCAN relaxation, 7 runs (spin-polarised): from 6 s (9 atoms, 80 k-points, 2 steps) to 36 s (18 atoms, 100 k-points, 2 steps) on 16 vCPUs, summing to 2.5 min.", "Our DFT code, r²SCAN single point with band energies, 5 runs (18 atoms, spin-polarised): from 13 s (24 k-points, bands at 11 k-points) to 47 s (100 k-points, bands at 64 k-points) on 16 vCPUs, summing to 2.5 min.", "Our DFT code, r²SCAN+SOC single point with band energies (18 atoms, 24 k-points, bands at 11 k-points): 34 s on 16 vCPUs (Intel Xeon).", "Together these used 3.1 vCPU-hours."]}}